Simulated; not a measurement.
{"formula": "YIrZn4", "space_group": "F-43m", "property": "band gap under pressure", "method": {"name": "r²SCAN, from cells of slightly less and more volume with the shape and atoms relaxed, at 0 K", "program": "dft", "known_error": "In our tests of r²SCAN on nine mostly stiff crystals without moments, the gap's dE/d ln V was on average 1.0 eV from the measured one and its dE/dP 7 meV per GPa, though a soft crystal's error per GPa can be many times that."}, "notes": ["The slopes leave out spin–orbit coupling, which can change them.", "The remaining notes are on the crystal's structure and ground state.", "In an intermetallic compound, boride, carbide or silicide of a transition metal, the gap in r²SCAN can be too wide as well as too narrow."], "values": {"gap_slope_with_pressure_meV_per_GPa": 14.8, "gap_slope_with_log_volume_eV": -1.97, "least_direct_gap_slope_with_log_volume_eV": -1.01, "hydrostatic_bulk_modulus_GPa": 133}, "structure": {"cell": {"a": 7.156}, "sites": [["Y", "4a", 0, 0, 0], ["Ir", "4c", 0.25, 0.25, 0.25], ["Zn", "16e", 0.6238, 0.6238, 0.6238]], "relaxed_in": "r²SCAN", "starting_structure": "a calculated one from the Alexandria database"}, "ground_state": {"method": "r²SCAN", "program": "dft", "energy_above_hull_meV_per_atom": 0, "band_gap_eV": 0.84, "band_gap_with_spin_orbit_eV": 0.89, "magnetic_order": "none"}, "notes_on_the_results": {"notes": ["With 2% less and more volume (steps of 0.02 in ln V), and the shape and atoms relaxed, the pressure changes by +2.79 and −2.54 GPa, which is a bulk modulus of 133 GPa.", "The r²SCAN gap changes by +39 meV when squeezed and by −39 meV when stretched, so dE/d ln V is −1.97 eV and dE/dP is 14.8 meV per GPa.", "The least direct gap changes by +20 meV when squeezed and by −20 meV when stretched, so its dE/d ln V is −1.01 eV and its dE/dP is 7.6 meV per GPa."]}, "run_times": {"this_property": ["r²SCAN relaxation in a fixed cell, 3 runs (6 atoms, 432 k-points): from 12 s to 17 s (both of those: 3 steps) on 4 vCPUs (AMD EPYC), summing to 42 s.", "r²SCAN single point with band energies, 3 runs (6 atoms, 5×5×5 k-mesh, bands at 21 k-points): 6 to 7 s each on 4 vCPUs (AMD EPYC), summing to 20 s.", "Together these used 4.1 vCPU-minutes."]}}